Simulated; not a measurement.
{"formula": "Na2SrZn2O4", "space_group": "C2/m", "property": "Bader charges", "method": {"name": "r²SCAN, with Bader's analysis of the density", "program": "our DFT code", "known_error": "In our tests on over 100 crystals, our DFT code's and VASP's mean charges of an element differed by 0.01 e in the median, and by about 0.3 e at most, in perchlorates, where our DFT code's match a calculation with all the electrons."}, "notes": ["Sites are numbered by element in the order of the structure's list, and are given only where an element's atoms differ by 0.05 e or more.", "A Bader charge is not an oxidation state: in a salt it's usually smaller, and in an alloy it also counts how the atoms share the space.", "Our own script averages the atoms' charges, and gives any maximum of the density on a bond between two like atoms of a non-metal or metalloid to those atoms.", "The remaining notes are on the crystal's structure and ground state.", "The gap of an oxide of Zn, Cd, In or tetravalent Sn in r²SCAN is often half the real one."], "values": {"mean_charges_e": {"Na": 0.87, "Sr": 1.54, "Zn": 1.15, "O": -1.39}, "charges_of_unlike_sites_e": {"O1": -1.37, "O2": -1.42}, "mean_basin_volumes_Å3": {"Na": 9.3, "Sr": 15.9, "Zn": 13.6, "O": 17.1}}, "structure": {"cell": {"a": 11.215, "b": 3.436, "c": 8.399, "beta": 126.31}, "sites": [["Na", "4i", 0.1781, 0, 0.7886], ["Sr", "2a", 0, 0, 0], ["Zn", "4i", 0.3694, 0, 0.6229], ["O", "4i", 0.2316, 0, 0.3412], ["O", "4i", 0.4336, 0, 0.149]], "relaxed_in": "r²SCAN", "starting_structure": "a calculated one from the Alexandria database"}, "ground_state": {"method": "r²SCAN", "program": "our DFT code", "energy_above_hull_meV_per_atom": 47, "magnetic_order": "none"}, "run_times": {"this_property": ["Our DFT code, r²SCAN single point with Bader charges (9 atoms, 300 k-points): 33 s on 4 vCPUs (Intel Xeon)."]}}